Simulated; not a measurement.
{"formula": "K3EuSi2O7", "space_group": "P6_3/mmc", "property": "orbital make-up of the electronic states", "method": {"name": "r²SCAN, with Löwdin's projections of the states", "program": "our DFT code", "known_error": "In our tests on 61 crystals, our DFT code and VASP agreed within 0.05 eV on a centre and 1 point on a share nine times in ten, but another choice of orbitals often changes a share by 10 to 60% of itself, and typically moves a centre by 0.1 eV, or by 0.3 for an early metal's d and 0.7 for a metal's p."}, "notes": ["Our DFT code projects the states on free atoms' orbitals, made orthogonal by Löwdin's method, and our own script averages over energy, so counts and shares are approximate.", "A shell's centre is the mean energy of the middle 80% of its filled states, over all its element's atoms, and its marks are the means around their 10% and 90% points. Its count includes its share of the bonds, so a formally empty shell has one too.", "What a shell has below the lowest energy that is counted, as in the 2s bands of N, O and F, is left out, so its count can be short.", "Energies are from the valence-band top, and states are counted down to −12 eV, or −17 for K 3p. A shell may have gaps between its marks, so its centre is a mean and needn't be a level. Weight in a distant band can pull a mark far out, and the centre too.", "The shares of the highest filled and the lowest empty state are means over any states that are degenerate with them. Those within 0.3 eV can differ, since a flatter band nearby can outweigh that state.", "The rest of the states lies in shells that aren't named, such as most elements' outer s, or in no orbital, as between the atoms. Most metals' empty p shells aren't projected on, so their neighbours' counts and shares take in part of that weight.", "The d shell of Eu is wide enough to take in part of the neighbours' states, so its weight in the filled states can be too high.", "These states are calculated without spin–orbit coupling, which would split Eu 4f.", "The remaining notes are on the crystal's structure and ground state.", "r²SCAN puts Eu's filled 4f levels too high, which narrows the gap of a compound of divalent Eu or closes it, and its volume can be 5% too small. It also binds trivalent Eu too weakly, by about 0.6 eV for each Eu atom beyond its usual error, in our test against measurement.", "Beside the open 4f shell of trivalent Ce, Eu or Yb, the gap in r²SCAN usually opens at the 4f levels, and was 4 to 8 times too narrow in our tests on five oxides.", "r²SCAN can choose the wrong magnetic order, or give one to a crystal that really has none."], "caution": "The crystal's structure or ground state is in some doubt; see the notes after the results.", "values": {"filled_shells": {"K 3p": {"electrons_per_atom": 6.0, "centre_eV": -12.37, "lower_mark_eV": -12.6, "upper_mark_eV": -12.1}, "Eu 5d": {"electrons_per_atom": 1.3, "centre_eV": -2.85, "lower_mark_eV": -4.9, "upper_mark_eV": -1.3}, "Eu 4f": {"electrons_per_atom": 6.2, "centre_eV": -0.79, "lower_mark_eV": -1.8, "upper_mark_eV": -0.1}, "Si 3p": {"electrons_per_atom": 0.9, "centre_eV": -3.93, "lower_mark_eV": -6.3, "upper_mark_eV": -2.1}, "O 2p": {"electrons_per_atom": 5.1, "centre_eV": -2.37, "lower_mark_eV": -5.0, "upper_mark_eV": -0.7}}, "shares_within_0.3_eV_of_the_valence_band_top_percent": {"Eu 4f": 72, "O 2p": 26, "the rest": 2}, "shares_within_0.3_eV_of_the_conduction_band_bottom_percent": {"Eu 4f": 88, "O 2p": 10, "the rest": 2}, "shares_of_the_highest_filled_state_percent": {"Eu 4f": 63, "O 2p": 35, "the rest": 2}, "shares_of_the_lowest_empty_state_percent": {"Eu 4f": 94, "O 2p": 3, "Si 3p": 1, "the rest": 2}, "other_spins_edge_below_the_valence_band_top_eV": 0.3, "other_spins_edge_above_the_conduction_band_bottom_eV": 3.21, "top_and_bottom_have_opposite_spins": false}, "structure": {"cell": {"a": 5.842, "c": 14.221}, "sites": [["K", "2b", 0, 0, 0.25], ["K", "4f", "1/3", "2/3", 0.587], ["Eu", "2a", 0, 0, 0], ["Si", "4f", "1/3", "2/3", 0.1341], ["O", "2c", "1/3", "2/3", 0.25], ["O", "12k", 0.1812, 0.3624, 0.0981]], "relaxed_in": "r²SCAN", "starting_structure": "a guess, made by putting other elements into another crystal's structure, and relaxing or resizing it with learned potentials"}, "ground_state": {"method": "r²SCAN", "program": "our DFT code", "energy_above_hull_meV_per_atom": 0, "magnetic_order": "ferromagnetic", "kind_of_order_is_decided_in_this_method": false}, "notes_on_the_results": {"notes": ["The highest energy at which K 3p holds most of the states is −12.09 eV, and the next band begins 4.00 eV above that.", "The remaining notes are on the crystal's structure and ground state.", "Its Eu has a moment of about 6 μB, which marks it as trivalent, or nearly so. The real trivalent ion has no moment in its ground state, since its orbital moment, which is left out here, cancels its spin. r²SCAN also puts its one empty majority-spin 4f level at or just above the Fermi level, which closes any real gap or makes it far too narrow.", "The magnetic order is undecided, since the lowest states are too close to rank with confidence.", "The gap depends on the order: in r²SCAN and on the same k-points, another state, with opposed spins and no net moment, has a gap that is 0.06 eV wider."]}, "run_times": {"this_property": ["Our DFT code, r²SCAN single point with density of states (26 atoms, 108 k-points, 484-point k-mesh for the density of states, spin-polarised): 58 s on 16 vCPUs (Intel Xeon)."]}}